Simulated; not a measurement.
{"formula": "HfTiO4", "space_group": "P2/c", "property": "electric field gradients and quadrupole couplings", "method": {"name": "r²SCAN", "program": "dft", "known_error": "In our tests on 74 crystals, 83 quadrupole couplings of various elements lay typically 10% from the measured ones, and within 25% four times in five, though small ones can be far off."}, "notes": ["The gradients are for atoms at rest. Vzz is the tensor's principal value of largest size. A coupling is the size of eQVzz/h, for the isotope's tabulated quadrupole moment Q (Stone, IAEA, INDC(NDS)-0833, 2021). A site's number counts its element's sites in the structure's order.", "Spin–orbit coupling is left out, which can move the gradients at and beside Hf. In our tests it moved some heavy elements' by next to nothing, and Bi's in Bi₂Se₃ by over half.", "The remaining notes are on the crystal's structure and ground state.", "In a wide-gap oxide of Ti, V, Nb, Ta, Mo or W, the gap in r²SCAN is typically 0 to 15% below the measured edge of absorption, by our tests."], "caution": "Some of these results are doubtful; see the notes after them.", "structure": {"cell": {"a": 4.884, "b": 5.162, "c": 5.021, "beta": 97.01}, "sites": [["Hf", "2e", 0, 0.2369, 0.25], ["Ti", "2f", 0.5, 0.697, 0.25], ["O", "4g", 0.2377, 0.0763, 0.5902], ["O", "4g", 0.2544, 0.4356, 0.9942]], "relaxed_in": "r²SCAN", "starting_structure": "a calculated one from the Alexandria database"}, "values": {"sites": {"Hf": {"Vzz_1e21_V_per_m2": -17.0, "asymmetry": 0.43, "isotope": "177Hf", "quadrupole_coupling_size_MHz": 1384, "highest_NQR_line_MHz": 291}, "Ti": {"Vzz_1e21_V_per_m2": -6.35, "asymmetry": 0.26, "Vzz_axis": "at 47° to its shortest bond (to O)", "isotope": "49Ti", "quadrupole_coupling_size_MHz": 37.9, "highest_NQR_line_MHz": 8.07}, "O1": {"Vzz_1e21_V_per_m2": -2.4, "asymmetry": 0.6, "isotope": "17O", "quadrupole_coupling_size_MHz": 1.49, "highest_NQR_line_MHz": 0.42}, "O2": {"Vzz_1e21_V_per_m2": -1.85, "asymmetry": 0.98, "isotope": "17O", "quadrupole_coupling_size_MHz": 1.15, "highest_NQR_line_MHz": 0.305}}}, "ground_state": {"method": "r²SCAN", "program": "dft", "energy_above_hull_meV_per_atom": 17, "magnetic_order": "none"}, "notes_on_the_results": {"notes": ["Where the asymmetry is near 1, Vzz's sign and axis say little."]}, "run_times": {"this_property": ["r²SCAN single point with electric field gradients (12 atoms, 300 k-points): 22 s on 4 vCPUs (Intel Xeon)."]}}